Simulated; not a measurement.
{"formula": "Ag2MnAuCl8", "space_group": "P-1", "property": "Bader charges", "method": {"name": "r²SCAN+U (U = 1.7 eV on Mn), with Bader's analysis of the density", "program": "our DFT code", "known_error": "In our tests on over 100 crystals, our DFT code's and VASP's mean charges of an element differed by 0.01 e in the median, and by about 0.3 e at most, in perchlorates, where our DFT code's match a calculation with all the electrons."}, "notes": ["Sites are numbered by element in the order of the structure's list, and are given only where an element's atoms differ by 0.05 e or more.", "A Bader charge is not an oxidation state: in a salt it's usually smaller, and in an alloy it also counts how the atoms share the space.", "Our own script averages the atoms' charges, and gives any maximum of the density on a bond between two like atoms of a non-metal or metalloid to those atoms.", "The values leave out spin–orbit coupling.", "The remaining notes are on the crystal's structure and ground state.", "In our tests on five chlorides and bromides, the gap in r²SCAN with a U was up to 1.5 eV too narrow.", "r²SCAN+U can choose the wrong magnetic order, or give one to a crystal that really has none."], "caution": "The crystal's structure or ground state is in some doubt; see the notes after the results.", "structure": {"cell": {"a": 5.926, "b": 6.044, "c": 8.146, "alpha": 84.17, "beta": 83.59, "gamma": 84.32}, "sites": [["Ag", "2i", 0.4756, 0.5329, 0.7546], ["Mn", "1a", 0, 0, 0], ["Au", "1b", 0, 0, 0.5], ["Cl", "2i", 0.1922, 0.1658, 0.2615], ["Cl", "2i", 0.2516, 0.1574, 0.7995], ["Cl", "2i", 0.2468, 0.6778, 0.0199], ["Cl", "2i", 0.2623, 0.6846, 0.4902]], "relaxed_in": "r²SCAN+U (U = 1.7 eV on Mn)", "starting_structure": "a calculated one from the Alexandria database"}, "values": {"mean_charges_e": {"Ag": 0.71, "Mn": 1.58, "Au": 0.85, "Cl": -0.48}, "charges_of_unlike_sites_e": {"Cl1": -0.41, "Cl2": -0.57, "Cl3": -0.55, "Cl4": -0.39}, "mean_basin_volumes_Å3": {"Ag": 19.0, "Mn": 10.4, "Au": 19.9, "Cl": 27.3}}, "ground_state": {"method": "r²SCAN+U", "program": "our DFT code", "energy_above_hull_meV_per_atom": 33, "magnetic_order": "ferromagnetic", "kind_of_order_is_decided_in_this_method": false}, "notes_on_the_results": {"notes": ["The remaining notes are on the crystal's structure and ground state.", "Started from a learned potential's guess instead, DFT relaxes the crystal into another form, with space group P-1 and 26.36 Å³ per atom, which is 6 meV per atom lower, and which the energy above the hull doesn't count.", "The magnetic order is undecided, since the lowest states are too close to rank with confidence.", "The gap depends on the order: in r²SCAN+U and on the same k-points, another state, with opposed spins and no net moment, has a gap that is 0.18 eV wider."]}, "run_times": {"this_property": ["Our DFT code, r²SCAN+U single point with Bader charges (12 atoms, 144 k-points, spin-polarised): 79 s on 16 vCPUs (Intel Xeon)."]}}